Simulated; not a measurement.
{"what": "the O 1s XPS line at a defect", "defect": "a dangling bond on O, backed by one Si", "passivant": "OH", "place": "4.0 Å into the amorphous SiO₂ from interface 1, Si(001) under SiO₂", "stack": "SiO₂ on Si(001)", "series": ["XPS lines: one dangling bond's passivants (at H141, a dangling bond on O, backed by one Si) in a stack of SiO₂ on Si(001), by the passivant", "XPS lines: OH on the dangling bonds in a stack of SiO₂ on Si(001)"], "model": "The clean cell has 258 atoms and is 12.2 × 12.2 Å in the plane. It repeats 18 Å of Si and 12 Å of amorphous SiO₂, with no vacuum. In the plane the Si has r²SCAN's lattice constant (a = 5.444 Å). The film is one small, fully bonded network of about 2.3 g/cm³, which stands in for the glass. The channel's atoms with one, two and three bonds to O number 2, 6 and 2 at interface 1, and 4, 5 and 2 at interface 2. The cell is one of 48 networks that were annealed by switching bonds under a model of springs, with six H atoms on chosen sorts of site. The learned potential PET-MAD relaxed the lowest, and r²SCAN chose among eight for a low energy, a clean gap, a small field in the channel and a usual density. The cell was aged until 47 anneals and pushes with PET-MAD proposed nothing that r²SCAN put 0.01 eV lower. r²SCAN then relaxed its atoms and its period. A real interface has many local structures, and this is only one.", "method": "XPS binding energies by ΔSCF in VASP 6.6.1, with plane waves to 420 eV and PAW potentials, in the screened hybrid HSE06, the meta-GGA r²SCAN and the GGA PBEsol, each self-consistent. A binding energy is the total energy with one core electron taken from one atom, less the ground state's, with the atoms held. The valence electrons relax about the hole. The hole is spherical and has no spin, and the other core electrons are frozen, so there are no multiplets, spin–orbit splittings, satellites or widths. The structures were relaxed beforehand in our DFT code's HSE06. The runs have the one k-point (¼, ¼, ¼). The electron leaves the cell, and the hole's periodic images are removed by this study's own solution of Komsa and Pasquarello's model, with the layers' calculated optical permittivities. That leaves a lone hole at its nearest interface, with the thick layer on each side going on for ever, and with any layer of under 8.5 Å between them as it is. No layer has free carriers. The defect has the lowest form that a search found near its site, from starts that were built by rule or proposed by learned potentials. It's named as it was built, and its bonds show what it became. Only a few of the added and near atoms have a hole. Most near ones were picked for a bond to an added atom or for the largest change of their potential in our DFT code, so they aren't typical. Each charge has the spin that a search for lower electronic states found in our DFT code, and keeps it with the hole. Of the charges that stayed at the defect, those given are up to three that HSE06 has lowest as the Fermi level crosses the gap of Si, with the one at its top, and the neutral one of a bare O vacancy. None under −4 was tried, and those over +4 only for some impurities and added protons. The defect's own images are removed by that model too, with static permittivities, and its cell is lined up with the clean stack at the far atoms. The PAW files are H, O and Si_GW. VASP's warning from BRMIX comes once, as a charged cell's run starts from neutral atoms' densities, and is harmless there. Where mixing didn't settle, a run went on by direct minimisation, and any error from FEXCP is that first try's.", "known_errors": "Against measurements, this study's HSE06 values (r²SCAN's at metals) were off on average by 0.32 eV (28.4%) in 55 shifts of atoms at interfaces or defects (with the right sign in 50 of the 51 of 0.3 eV or more), 0.33 eV (12.1%) in 16 shifts between layers (with the right sign in 16 of the 16 of 0.3 eV or more) and 0.42 eV (42% of a typical shift of 1 eV) in 38 lines counted from another element's or from a metal's Fermi level. Our marks are 25% with nine right signs in ten for each of the first two groups, and 0.5 eV for the third. By those, the first misses. Without GeO₂'s values, whose miss led us to change Ge's PAW file, the first group was 0.29 eV (26.6%) off, and the first misses. 49 more measured values have no calculated one. A measured peak's assignment to a bonding is itself often inferred, and some were measured on another shell, as Ga's and Ge's 3d. Of the shifts in the first two groups, O's 12 were 0.50 eV (32.1%) off. As a test of the frozen core, HSE06's shifts between gas molecules were set against all-electron ΔSCF in PySCF: O 1s was, on average over 15 shifts, 0.02 eV (1%) off. In r²SCAN, a cell of twice the area moved six shifts in three clean stacks by up to 0.04 eV (4% of a shift of 1 eV), and a 4 × 4 mesh of k-points by up to 0.01. A shift between two layers includes this model's interface dipole. Its error can only be judged from the band offsets, which have the functional's own error too. In our DFT code's HSE06 its barrier for holes from Si into amorphous SiO₂, as a mean over its interfaces, is 0.74 eV (17%) under the median of 4 laboratories' measurements. Over this study's defects the size checks average 0.02, 0.03 and 0.07 eV at charges 0, ±1 and ±2 (about 9, 3 and 6% of the initial-state changes), though far-reaching forms have none. At ±3 and ±4, where few have one, the correction for the defect's images averages 0.4 eV (25%). No higher charge has one, so those are the least sure. ", "notes": ["No value is given where a run didn't converge or gave no result. That is so in HSE06 for O259 in charge 0 and O140 in charge 0.", "No value is given where the hole pulls an empty level under the filled ones, and draws electrons into it, which sudden photoemission need not do. That is so in r²SCAN and PBEsol for O259 in charge 0 and O140 in charge 0."], "conventions": "A shift is positive where the binding energy is higher, and counts from a layer's mean line in the clean stack: O 1s from that of the amorphous SiO₂. A mean line is that of the layer's regular inner atoms, with their mean initial state and the mean screening of up to three of them. A shift's initial-state part is that of the core's Kohn–Sham level in the ground state, and its final-state part is the rest, which comes from how the hole is screened. Each binding energy is calculated as a difference from the same line in a gas, and put on an absolute scale by the measured O 1s at 539.9 eV in H₂O (as given in Huang, J. Chem. Theory Comput., 20, 7990, 2024). A shift uses no measured value. The valence edge of Si is its bulk's, at the layer's middle in the clean stack, in each functional's own bands, and a crystal's includes spin–orbit coupling. Its distance from this cell's last filled level is our DFT code's, with r²SCAN's for PBEsol. A measurement from the Fermi level is higher by that level's height over the edge. An IAO charge is an atom's charge in our DFT code's intrinsic atomic orbitals, in HSE06, without the hole. Atoms keep their numbers in the clean stack. A depth counts from the plane that divides two layers, which an interface's own atoms can lie on either side of. Both interfaces are Si(001) under SiO₂. Added atoms follow the last. A change is an atom's binding energy with the defect, less its own in the clean stack. Places in Å count from the defect's centre, with z across the layers.", "mean_lines_of_the_clean_stack": [{"line": "O 1s", "layer": "amorphous SiO₂", "inner_atoms": 42, "of_which_a_hole_counts_in_the_mean": 3, "shift_eV": "the zero", "O 1s binding energy from the valence edge of Si, eV": {"HSE06": 532.3, "r²SCAN": 532.63, "PBEsol": 532.79}, "standard_deviation_of_their_initial_state_shifts_in_PBEsol_eV": 0.1, "slope_of_the_layer's_initial_state_shifts_along_z_in_PBEsol_eV_per_nm": 0.11, "part of the line that is screening by the other layers, in the continuum model, eV": -0.22}], "the_same_atoms_in_the_clean_stack": [{"atom": "O140", "place": "3.8 Å into the amorphous SiO₂ from interface 1", "bonds_angstrom": {"H141": 0.96, "Si165": 1.611}, "bond_angles_degrees": [115], "iao_charge": -0.85, "O 1s shift, eV": {"HSE06": -0.11, "r²SCAN": -0.13, "PBEsol": -0.18}, "parts_of_PBEsol's_shift_eV": {"initial_state": -0.42, "final_state": 0.24}}, {"atom": "O251", "place": "2.2 Å into the amorphous SiO₂ from interface 1", "bonds_angstrom": {"Si149": 1.638, "Si131": 1.645}, "bond_angles_degrees": [128], "iao_charge": -0.91, "O 1s shift, eV": {"HSE06": -0.26, "r²SCAN": -0.28, "PBEsol": -0.26}, "parts_of_PBEsol's_shift_eV": {"initial_state": 0.35, "final_state": -0.61}}], "with_the_defect": [{"charge": "0", "net_spin_moment_mu_B": 0, "Fermi levels at which our DFT code's HSE06 has it lowest of the charges that stayed at the defect, in eV over the valence edge of Si where that layer comes nearest, in a gap of 1.13 eV": [0.0, 1.13], "place": "3.0 Å into the amorphous SiO₂ from interface 1", "new_bonds_angstrom": {"O140–O259": 1.44, "O259–H260": 0.97}, "atoms_with_a_hole": [{"atom": "O259", "which": "added", "place": "2.9 Å into the amorphous SiO₂ from interface 1", "bonds_angstrom": {"H260": 0.969, "O140": 1.439}, "bond_angles_degrees": [102], "iao_charge": -0.38}, {"atom": "O140", "which": "bonded to the added O", "place": "3.9 Å into the amorphous SiO₂ from interface 1", "bonds_angstrom": {"O259": 1.439, "Si165": 1.645}, "bond_angles_degrees": [100], "iao_charge": -0.5}, {"atom": "O251", "which": "2.8 Å from the defect's centre", "place": "2.1 Å into the amorphous SiO₂ from interface 1", "bonds_angstrom": {"Si149": 1.63, "Si131": 1.631}, "bond_angles_degrees": [129], "iao_charge": -0.91, "O 1s shift, eV": {"HSE06": -0.48, "r²SCAN": -0.5, "PBEsol": -0.48}, "parts_of_PBEsol's_shift_eV": {"initial_state": 0.1, "final_state": -0.58}, "change_eV": {"HSE06": -0.22, "r²SCAN": -0.21, "PBEsol": -0.22}, "parts_of_PBEsol's_change_eV": {"initial_state": -0.26, "final_state": 0.04}}], "near_atoms_angstrom": {"O259": [-0.3, 0.41, -0.08], "H260": [0.28, 0.17, -0.82], "O140": [0.02, -0.59, 0.9], "Si165": [-1.27, -1.59, 0.74], "O225": [-1.38, -2.16, -0.76], "H139": [0.4, 2.7, -0.4], "O251": [1.98, -1.8, -0.88], "O243": [-2.64, -0.85, 1.12], "O241": [2.44, 1.69, 0.75], "O183": [1.32, -0.04, -2.78], "O200": [-0.98, -2.83, 1.71], "Si138": [1.73, 2.99, 0.11], "Si131": [2.41, -1.17, -2.32], "O252": [3.27, -0.73, 1.22], "Si149": [2.92, -2.09, 0.43], "O197": [-2.57, -0.63, -2.57], "O193": [2.23, -3.2, 1.37], "Si122": [1.09, 0.89, -4.14], "O182": [0.58, 2.36, -3.64], "O212": [-0.62, -1.81, 4.09], "Si142": [-0.68, -3.18, 3.25]}, "PBEsol's initial-state changes of the near atoms' lines, with no hole, eV": {"O140 1s": 1.45, "Si165 2p": 0.17, "O225 1s": 0.11, "O251 1s": -0.26, "O243 1s": 0.09, "O241 1s": -0.08, "O183 1s": 0.13, "O200 1s": 0.17, "Si138 2p": -0.13, "Si131 2p": -0.07, "O252 1s": -0.13, "Si149 2p": -0.11, "O197 1s": 0.02, "O193 1s": -0.07, "Si122 2p": 0.06, "O182 1s": 0.03, "O212 1s": 0.04, "Si142 2p": 0.05}}], "median minutes for one hole on 32 CPUs, with each functional starting from the last one's orbitals": {"PBEsol": 4.2, "r²SCAN": 6.0, "HSE06": 20.8}, "run_times": ["single points of the ground state in VASP, in PBEsol, then r²SCAN, then HSE06, 2 runs (258 to 259 atoms): 2,171 to 2,230 s each on 32 vCPUs (AMD EPYC, Intel Xeon).", "single points with a core hole in VASP, in PBEsol, then r²SCAN, then HSE06, 8 runs (258 to 259 atoms): 1,170 to 5,695 s each on 32 vCPUs (AMD EPYC, Intel Xeon)."]}